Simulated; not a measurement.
{"formula": "VMo2NiP4", "space_group": "P-3m1", "property": "magnetic moments under pressure", "method": {"name": "r²SCAN, from cells of slightly less and more volume with the shape and atoms relaxed, at 0 K", "program": "dft", "known_error": "In our tests of r²SCAN on three strongly magnetic metals, the net moment's fall with pressure was within 12% of the measured one in two of them, but three times too small in YFe₂, and in 29 crystals whose d ln m/d ln V was 1 or more, another meta-GGA found no magnetic order in half, and typically differed by a factor of two in the rest."}, "notes": ["The remaining notes are on the crystal's structure and ground state.", "r²SCAN can give a metal moments that are too large, or that the real one lacks, and can choose the wrong order."], "structure": {"cell": {"a": 3.274, "c": 11.849}, "sites": [["V", "1a", 0, 0, 0], ["Mo", "2c", 0, 0, 0.2618], ["Ni", "1b", 0, 0, 0.5], ["P", "2d", "1/3", "2/3", 0.1275], ["P", "2d", "1/3", "2/3", 0.3919]], "relaxed_in": "r²SCAN", "starting_structure": "a calculated one from the Open Quantum Materials Database"}, "values": {"log_moment_slope_with_log_volume": 9.84, "hydrostatic_bulk_modulus_GPa": 170}, "ground_state": {"method": "r²SCAN", "program": "dft", "energy_above_hull_meV_per_atom": 4, "magnetic_order": "antiferromagnetic"}, "notes_on_the_results": {"notes": ["With 2% less and more volume (steps of 0.02 in ln V), and the shape and atoms relaxed, in the same magnetic order, the pressure changes by +3.60 and −3.19 GPa, which is a bulk modulus of 170 GPa. Each 1% of volume changes a by 0.43% and c by 0.14%.", "The integral of the spin density's size, which is 0.15 μB per atom, changes by −19.43% when squeezed and by +19.93% when stretched, so d ln m/d ln V is 9.84."]}, "run_times": {"this_property": ["r²SCAN relaxation in a fixed cell, 7 runs (16 atoms, 405 k-points, spin-polarised): from 45 s to 78 s (both of those: 3 steps) on 16 vCPUs (AMD EPYC), summing to 6.5 min."]}}